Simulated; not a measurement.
{"formula": "CsTlCaF6", "space_group": "Imma", "property": "orbital make-up of the electronic states", "method": {"name": "r²SCAN, with Löwdin's projections of the states", "program": "our DFT code", "known_error": "In our tests on 61 crystals, our DFT code and VASP agreed within 0.05 eV on a centre and 1 point on a share nine times in ten, but another choice of orbitals often changes a share by 10 to 60% of itself, and typically moves a centre by 0.1 eV, or by 0.3 for an early metal's d and 0.7 for a metal's p."}, "notes": ["Our DFT code projects the states on free atoms' orbitals, made orthogonal by Löwdin's method, and our own script averages over energy, so counts and shares are approximate.", "A shell's centre is the mean energy of the middle 80% of its filled states, over all its element's atoms, and its marks are the means around their 10% and 90% points. Its count includes its share of the bonds, so a formally empty shell has one too.", "What a shell has below the lowest energy that is counted, as in the 2s bands of N, O and F, is left out, so its count can be short.", "Energies are from the valence-band top, and states are counted down to −12 eV, or −17 for Cs 5p and Tl 6s. A shell may have gaps between its marks, so its centre is a mean and needn't be a level. Weight in a distant band can pull a mark far out, and the centre too.", "The shares of the highest filled and the lowest empty state are means over any states that are degenerate with them. Those within 0.3 eV can differ, since a flatter band nearby can outweigh that state.", "The rest of the states lies in shells that aren't named, such as most elements' outer s, or in no orbital, as between the atoms. Most metals' empty p shells aren't projected on, so their neighbours' counts and shares take in part of that weight.", "The empty d shell of Ca is projected on for the shares, and not for the counts.", "The empty d shell of Cs isn't projected on, so the other atoms' shares take in part of that weight.", "The d shell of Ca is wide enough to take in part of the neighbours' states, so its weight in the filled states can be too high.", "These states are calculated without spin–orbit coupling, which would split Cs 5p and Tl 6p.", "The remaining notes are on the crystal's structure and ground state.", "The gap of a halide in r²SCAN is typically 25 to 35% too narrow, by our tests."], "values": {"filled_shells": {"Cs 5p": {"electrons_per_atom": 6.0, "centre_eV": -5.04, "lower_mark_eV": -5.2, "upper_mark_eV": -4.9}, "Tl 6s": {"electrons_per_atom": 0.6, "centre_eV": -4.5, "lower_mark_eV": -4.8, "upper_mark_eV": -3.8}, "Tl 6p": {"electrons_per_atom": 0.5, "centre_eV": -2.32, "lower_mark_eV": -3.5, "upper_mark_eV": -1.4}, "F 2p": {"electrons_per_atom": 5.7, "centre_eV": -1.2, "lower_mark_eV": -2.9, "upper_mark_eV": -0.3}}, "shares_within_0.3_eV_of_the_valence_band_top_percent": {"F 2p": 94, "Ca 3d": 1, "the rest": 5}, "shares_within_0.3_eV_of_the_conduction_band_bottom_percent": {"Tl 6s": 49, "F 2p": 27, "Ca 3d": 1, "Tl 6p": 1, "the rest": 23}, "shares_of_the_highest_filled_state_percent": {"F 2p": 93, "the rest": 7}, "shares_of_the_lowest_empty_state_percent": {"Tl 6s": 44, "F 2p": 24, "Ca 3d": 1, "the rest": 31}}, "structure": {"cell": {"a": 7.996, "b": 8.188, "c": 11.601}, "sites": [["Cs", "4e", 0, 0.25, 0.581], ["Tl", "4a", 0, 0, 0], ["Ca", "4c", 0.25, 0.25, 0.25], ["F", "4e", 0, 0.25, 0.3265], ["F", "4e", 0, 0.25, 0.9283], ["F", "16j", 0.1988, 0.0538, 0.118]], "relaxed_in": "r²SCAN", "starting_structure": "a calculated one from the Alexandria database"}, "ground_state": {"method": "r²SCAN", "program": "our DFT code", "energy_above_hull_meV_per_atom": 62, "magnetic_order": "none"}, "notes_on_the_results": {"notes": ["The highest energy at which Cs 5p holds most of the states is −4.92 eV, and the next band begins 0.05 eV above that."]}, "run_times": {"this_property": ["Our DFT code, r²SCAN single point with density of states, 2 runs (18 atoms, 5×5×5 k-mesh, 10×10×10 k-mesh for the density of states): 61 to 85 s each on 16 vCPUs (Intel Xeon).", "Of these, the runs added for the analysis of the shells (methods run: r²SCAN) used 16 vCPU-minutes.", "Of these, the runs added for the analysis of the band edges (methods run: r²SCAN) used 23 vCPU-minutes.", "A calculation may also rest on runs that weren't added for it."]}}